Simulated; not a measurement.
{"formula": "CoFeAlO4", "space_group": "P4_122", "property": "Raman spectrum", "method": {"name": "harmonic modes at Γ, from force constants by displacements in r²SCAN+U", "program": "The DFT code, with our own scripts for the modes and their symmetries", "known_error": "In our tests on 11 magnets with a gap, ten of them with a U, half of 62 measured Raman lines were met within 1.2%, and nine in ten within 3.8%."}, "notes": ["Only a few kinds of bond are examined in naming a mode's motion, so it may also stretch others.", "Scattering by magnons is left out.", "The remaining notes are on the crystal's structure and ground state.", "In our tests on oxides, the gap in r²SCAN with a U missed measured ones by 0.5 eV on average, and was about as often too wide as too narrow.", "r²SCAN+U can choose the wrong magnetic order, or give one to a crystal that really has none."], "values": {"lines_allowed_by_symmetry": 50, "strongest_line_cm-1": null, "strongest_line_percent_of_area": null, "strongest_line_efficiency_1e-9_per_cm_per_sr": null, "total_efficiency_1e-9_per_cm_per_sr": null, "lines": [{"frequency_cm-1": 136, "symmetry": "B1", "kinetic_energy_and_motion": "Fe 52%, Co 38%"}, {"frequency_cm-1": 138, "symmetry": "B2", "kinetic_energy_and_motion": "Fe 54%, O 19%, Co 16%"}, {"frequency_cm-1": 145, "symmetry": "A1", "kinetic_energy_and_motion": "Co 56%, Fe 25%"}, {"frequency_cm-1": 157, "symmetry": "E", "kinetic_energy_and_motion": "Fe 81%"}, {"frequency_cm-1": 182, "symmetry": "B1", "kinetic_energy_and_motion": "Co 30%, Fe 28%, Al 27%"}, {"frequency_cm-1": 193, "symmetry": "B2", "kinetic_energy_and_motion": "Co 75%"}, {"frequency_cm-1": 195, "symmetry": "E", "kinetic_energy_and_motion": "Co 80%"}, {"frequency_cm-1": 195, "symmetry": "B1", "kinetic_energy_and_motion": "Co 92%"}, {"frequency_cm-1": 199, "symmetry": "E", "kinetic_energy_and_motion": "Co 84%"}, {"frequency_cm-1": 210, "symmetry": "E", "kinetic_energy_and_motion": "Co 67%, Fe 16%"}, {"frequency_cm-1": 239, "symmetry": "E", "kinetic_energy_and_motion": "Fe 57%, Al 24%"}, {"frequency_cm-1": 259, "symmetry": "B2", "kinetic_energy_and_motion": "Fe 68%, O 18%"}, {"frequency_cm-1": 262, "symmetry": "A1", "kinetic_energy_and_motion": "Fe 68%, Co 23%"}, {"frequency_cm-1": 293, "symmetry": "E", "kinetic_energy_and_motion": "Al 43%, O 38%, Fe 16%"}, {"frequency_cm-1": 332, "symmetry": "B1", "kinetic_energy_and_motion": "O 33%, Al 33%, Co 28%"}, {"frequency_cm-1": 332, "symmetry": "B2", "kinetic_energy_and_motion": "O 46%, Al 31%, Fe 22%"}, {"frequency_cm-1": 341, "symmetry": "E", "kinetic_energy_and_motion": "O 92%"}, {"frequency_cm-1": 347, "symmetry": "A1", "kinetic_energy_and_motion": "Al 42%, O 41%, Co 17%"}, {"frequency_cm-1": 357, "symmetry": "E", "kinetic_energy_and_motion": "O 92%"}, {"frequency_cm-1": 375, "symmetry": "E", "kinetic_energy_and_motion": "O 46%, Fe 38%"}, {"frequency_cm-1": 376, "symmetry": "B2", "kinetic_energy_and_motion": "O 94%"}, {"frequency_cm-1": 378, "symmetry": "A1", "kinetic_energy_and_motion": "O 99%"}, {"frequency_cm-1": 400, "symmetry": "B1", "kinetic_energy_and_motion": "O 89%"}, {"frequency_cm-1": 404, "symmetry": "E", "kinetic_energy_and_motion": "O 83%"}, {"frequency_cm-1": 407, "symmetry": "B2", "kinetic_energy_and_motion": "O 55%, Al 31%; stretches Al–O"}, {"frequency_cm-1": 419, "symmetry": "A1", "kinetic_energy_and_motion": "O 78%, Al 21%; stretches Al–O"}, {"frequency_cm-1": 428, "symmetry": "B2", "kinetic_energy_and_motion": "O 68%, Al 21%"}, {"frequency_cm-1": 436, "symmetry": "B1", "kinetic_energy_and_motion": "O 83%, Al 17%; stretches Al–O"}, {"frequency_cm-1": 451, "symmetry": "E", "kinetic_energy_and_motion": "O 50%, Al 41%"}, {"frequency_cm-1": 457, "symmetry": "E", "kinetic_energy_and_motion": "Al 57%, O 39%; stretches Al–O"}, {"frequency_cm-1": 480, "symmetry": "E", "kinetic_energy_and_motion": "O 84%; stretches Co–O and Al–O"}, {"frequency_cm-1": 481, "symmetry": "B1", "kinetic_energy_and_motion": "O 93%; stretches Co–O"}, {"frequency_cm-1": 499, "symmetry": "E", "kinetic_energy_and_motion": "O 89%; stretches Al–O"}, {"frequency_cm-1": 510, "symmetry": "E", "kinetic_energy_and_motion": "O 91%"}, {"frequency_cm-1": 537, "symmetry": "B2", "kinetic_energy_and_motion": "O 97%"}, {"frequency_cm-1": 540, "symmetry": "A1", "kinetic_energy_and_motion": "O 95%; stretches Al–O"}, {"frequency_cm-1": 554, "symmetry": "B1", "kinetic_energy_and_motion": "O 80%, Al 15%; stretches Co–O and Al–O"}, {"frequency_cm-1": 558, "symmetry": "E", "kinetic_energy_and_motion": "O 79%; stretches Co–O and Al–O"}, {"frequency_cm-1": 558, "symmetry": "A1", "kinetic_energy_and_motion": "O 79%, Al 17%; stretches Co–O and Al–O"}, {"frequency_cm-1": 569, "symmetry": "B2", "kinetic_energy_and_motion": "O 46%, Al 39%"}, {"frequency_cm-1": 573, "symmetry": "B2", "kinetic_energy_and_motion": "O 51%, Al 45%; stretches Al–O"}, {"frequency_cm-1": 583, "symmetry": "B1", "kinetic_energy_and_motion": "O 92%"}, {"frequency_cm-1": 597, "symmetry": "A1", "kinetic_energy_and_motion": "O 93%"}, {"frequency_cm-1": 605, "symmetry": "E", "kinetic_energy_and_motion": "O 67%, Al 31%; stretches Al–O"}, {"frequency_cm-1": 612, "symmetry": "B1", "kinetic_energy_and_motion": "O 98%"}, {"frequency_cm-1": 614, "symmetry": "E", "kinetic_energy_and_motion": "O 93%"}, {"frequency_cm-1": 646, "symmetry": "E", "kinetic_energy_and_motion": "O 86%; stretches Co–O and Al–O"}, {"frequency_cm-1": 701, "symmetry": "B2", "kinetic_energy_and_motion": "O 98%; stretches Co–O and Al–O"}, {"frequency_cm-1": 703, "symmetry": "E", "kinetic_energy_and_motion": "O 93%; stretches Co–O"}, {"frequency_cm-1": 718, "symmetry": "A1", "kinetic_energy_and_motion": "O 100%; stretches Co–O"}], "optical_modes_by_where_symmetry_allows_them": {"Raman": "9A1 + 10B1 + 11B2", "infrared": "11A2", "Raman and infrared": "20E"}}, "structure": {"cell": {"a": 5.865, "c": 8.25}, "sites": [["Co", "4c", 0.2509, 0.2509, 0.375], ["Fe", "4a", 0, 0.2573, 0], ["Al", "4b", 0.5, 0.2576, 0], ["O", "8d", 0.032, 0.2622, 0.7546], ["O", "8d", 0.2622, 0.4801, 0.9812]], "relaxed_in": "r²SCAN+U (U = 2.3 eV on Co and 2.5 eV on Fe)", "starting_structure": "a calculated one from the Open Quantum Materials Database"}, "ground_state": {"method": "r²SCAN+U", "program": "dft", "energy_above_hull_meV_per_atom": 11, "magnetic_order": "ferrimagnetic"}, "notes_on_the_results": {"notes": ["The lines' areas aren't calculated. The DFT code gives a magnet's only in a GGA, and in PBEsol without a U this one has no gap, or almost none.", "A separate calculation of its harmonic spectrum, by frozen waves, found no imaginary mode at its own wavevectors."]}, "run_times": {"this_property": ["r²SCAN+U finite-difference Γ-point phonons with their ground state (28 atoms, 64 k-points, spin-polarised): 9.6 min on 16 vCPUs (AMD EPYC).", "PBEsol single point (28 atoms, 36 k-points, spin-polarised): 39 s on 4 vCPUs (Intel Xeon).", "Together these used 2.6 vCPU-hours."]}}